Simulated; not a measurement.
{"formula": "GaSiAsTe", "space_group": "P3m1", "property": "large polarons", "method": {"name": "r²SCAN+rVV10, by Fröhlich's model and Feynman's solution of it, from the band masses, the Born charges and the vibrations at Γ, with the response to a field in r²SCAN", "program": "dft", "known_error": "In our tests on six simple semiconductors and halides, the electrons' coupling lay within 20% of the value that follows from measurements in five (listed by Devreese, arXiv:cond-mat/0004497) and was half of it in CuCl (whose measured phonon we took from memory), and holes, edges of d or f bands and compounds of Pb, Bi or Po weren't tested."}, "notes": ["Spin–orbit coupling is left out. Where an edge is made of the levels of As or Te, other than s levels, it can change that carrier's mass severalfold, and the other values change with the mass.", "Masses are in electron masses, at the polar phonons' energy from each band edge, and α is the Fröhlich coupling. The model leaves out short-range forces, which can trap a carrier whatever its α."], "caution": "Some of these results are doubtful; see the notes after them.", "structure": {"cell": {"a": 3.864, "c": 8.142}, "sites": [["Ga", "1a", 0, 0, 0], ["Si", "1a", 0, 0, 0.2915], ["As", "1b", "1/3", "2/3", 0.417], ["Te", "1c", "2/3", "1/3", 0.8356]], "relaxed_in": "r²SCAN+rVV10", "starting_structure": "a calculated one from the Alexandria database"}, "values": {"electron_frohlich_coupling": null, "electron_polaron_binding_meV": null, "electron_polaron_mass_m_e": null, "hole_frohlich_coupling": 0.129, "hole_polaron_binding_meV": 3.8, "hole_polaron_mass_m_e": 0.24, "mean_longitudinal_polar_phonon_meV": 29}, "ground_state": {"method": "r²SCAN+rVV10", "program": "dft", "energy_above_hull_meV_per_atom": 93, "magnetic_order": "none"}, "notes_on_the_results": {"notes": ["ε∞ is 9.67 and ε₀ is 10.7, and 1/ε∞ − 1/ε₀, as a mean over directions, is 0.00963. The longitudinal polar modes that screen most lie between 25 and 43 meV.", "Electrons, at A: the conductivity mass is 0.12, and α uses ⟨√m⟩² = 0.12. Summed over the polar modes, α is 0.07, and with a mean phonon of 29 meV the length √(ħ/2mω) is 33.0 Å. The polaron is bound by 2.1 meV, and its mass is 0.12. None of these numbers for the electrons counts as a value, since in r²SCAN+rVV10 another valley at M, or a flat stretch of the band, lies within 0.05 eV of their edge, and the model leaves that out.", "Holes, at A: the conductivity mass is 0.23, and α uses ⟨√m⟩² = 0.32. Summed over the polar modes, α is 0.13, and with a mean phonon of 29 meV the length √(ħ/2mω) is 20.1 Å. The polaron is bound by 3.8 meV, and its mass is 0.24. With the band's anisotropy, the coupling is taken to add to the polaron's mass as α = 0.17 would in a round band. By direction and band, the masses run from about 0.088 to 0.82 or more, so one mass stands for them only roughly.", "With so narrow a calculated gap, ε∞ and a light band's mass can be far off, and the polarons' values with them.", "The remaining notes are on the crystal's structure and ground state.", "In r²SCAN+rVV10, a gap as narrow as this crystal's is often half the real one, or less."]}, "run_times": {"this_property": ["r²SCAN+rVV10 finite-difference Γ-point phonons with their ground state (4 atoms, 450 k-points): 41 s on 16 vCPUs (Intel Xeon).", "r²SCAN DFPT permittivity and Born charges with their ground state (4 atoms, 450 k-points, further k-points of its own for the field's response): 29 s on 16 vCPUs (Intel Xeon).", "r²SCAN+rVV10 single point with band energies, 4 runs (4 atoms, 243 k-points): from 9 s (bands at 16 k-points) to 11 s (bands at 32 k-points) on 4 vCPUs (Intel Xeon), summing to 40 s.", "Together these used 21 vCPU-minutes."]}}